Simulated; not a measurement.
{"formula": "SiC", "space_group": "F-43m", "property": "a dopant's or impurity's charge states, levels and formation energy", "of": {"defect": "Gd on Si's site"}, "series": ["Guests on Si's site in SiC (F-43m)", "Gd on Si's site in different crystals"], "results": {"r²SCAN": {"method": {"name": "r²SCAN supercell at one k-point, searched from several starting structures in PBEsol, corrected for its size, and set against HSE06's band edges, with the energies of the states that are stable or nearly so from a larger supercell of 144 atoms, with the 4f electrons of Gd held in the core, as many as Gd³⁺ has", "program": "VASP 6.6.1 for the supercells and the alignment of the band edges, and our DFT code for the host's permittivities, gap in HSE06 and competing phases, with our own scripts for the search, the relaxations and the size correction", "known_error": "As it's run here, 23 levels of single acceptors were 0.20 eV from measured ones on average, or 48% of their mean depth, and mostly too deep. It gave no value for 1 more, which may be the harder ones. The tests of the method as it's run here weren't blind: the calculation, and our rules for which values count, were refined after results on those cases had been seen, though nothing was fitted to them. With earlier builds and no larger supercell, a blind test missed our pass mark on 15 acceptors, whose depths were 0.20 eV from measured ones on average (75% of the mean depth), and mostly too large. Any level at which the 4f shell of Gd gains or loses an electron is missing, and so is any charge that needs one. Formation energies were checked only for 8 interstitial 3d metals in Si, and were 0.43 eV (16%) from measured ones on average, and mostly too low.", "formation_energies": "They are VASP's, all raised by 0.13 eV, which is our DFT code's difference from it on single points at a charge of 0, each with its own elements. That is because VASP's PAW files here are lighter."}, "values": {"host_band_gap_in_HSE06_eV": 2.23, "stable_charges": [2, 1, 0, -1], "further_charges_may_be_stable": true, "transition_levels": [{"charges": "+2/+1", "above_valence_band_eV": null, "below_conduction_band_eV": null}, {"charges": "+1/0", "above_valence_band_eV": null, "below_conduction_band_eV": null}, {"charges": "0/-1", "above_valence_band_eV": 1.21, "below_conduction_band_eV": 1.02}], "formation_energy_with_fermi_level_at_valence_band_top_eV": {"+2": null, "+1": null, "0": 5.4, "-1": 6.61}, "formation_energy_with_fermi_level_in_mid_gap_eV": 5.4, "growth_for_these_energies": {"favours_the_defect": "most", "chemical_potentials_from_elements_at_0_K_eV": {"Gd": -1.19, "Si": -0.59}, "in_equilibrium_with": ["elemental C", "solid GdSi (structure by analogy)"]}, "unpaired_electrons_outside_4f_shells": {"+2": null, "+1": 2, "0": 1, "-1": 0}, "capture_of_a_carrier": {"charge_before": -1, "captures": "hole", "zero_phonon_line_eV": 1.21, "relaxation_energy_eV": 0.4, "mean_phonon_energy_meV": null, "huang_rhys_factor": null, "classical_barrier_to_nonradiative_capture_eV": 0.4, "emission_peak_if_radiative_eV": 0.8, "emission_width_at_300_K_eV": null}}, "bader_charges": {"method": "Bader's partition of r²SCAN's density in our DFT code, on VASP's structures and spins, in units of e. They are usually much smaller than formal charges.", "by_the_cell's_charge": {"+2": {"guest": 1.74, "atom_that_it_replaces": 2.89, "nearest_neighbours": [{"element": "C", "count": 4, "mean_charge": -2.42, "in_the_perfect_crystal": -2.89}]}, "+1": {"guest": 1.7, "atom_that_it_replaces": 2.89, "nearest_neighbours": [{"element": "C", "count": 4, "mean_charge": -2.53, "in_the_perfect_crystal": -2.89}]}, "0": {"guest": 1.66, "atom_that_it_replaces": 2.89, "nearest_neighbours": [{"element": "C", "count": 4, "mean_charge": -2.64, "in_the_perfect_crystal": -2.89}]}, "−1": {"guest": 1.63, "atom_that_it_replaces": 2.89, "nearest_neighbours": [{"element": "C", "count": 4, "mean_charge": -2.77, "in_the_perfect_crystal": -2.89}]}}}, "second_code": {"method": "Our DFT code repeated the stable states in r²SCAN as single points on VASP's structures and spins, with its own PAW files and its own energies of the elements. It then searched each for a lower electronic state, with the spin free and the atoms held. The structures, the band edges, any change in a larger supercell and any hydrogen-like estimate are taken from the first calculation, so those aren't checked.", "levels_above_valence_band": {"(0/−1)": {"VASP_eV": 1.21, "dft_eV": 1.18, "difference_as_percent_of_the_gap": -1.3}}, "formation_energy_from_the_elements_in_mid_gap": {"VASP_eV": 4.67, "dft_eV": 4.8, "difference_as_percent": 2.8}, "search_by_charge": {"+2": "It found no state more than 0.05 eV lower.", "+1": "It found no state more than 0.05 eV lower.", "0": "It found no state more than 0.05 eV lower.", "−1": "It found no state more than 0.05 eV lower."}}, "g0w0": {"method": "Our DFT code ran G₀W₀ from r²SCAN, without spin–orbit coupling, on the host's own cell, with a k-mesh of 6×6×6, and on the defect's closed shells, with the supercell's 72 sites and one k-point. A closed shell's quasiparticle gives the level with the atoms held, and our own code corrects that for the cell's size, taking its charge as a point. VASP's energy of the relaxation that follows is added where an electron leaves, and subtracted where one arrives. A level that takes several electrons at once is the mean of its steps. These levels weren't converged in the cell's size or checked against measurements, and a d or f level can depend strongly on the functional from which G₀W₀ starts.", "host's_gap_eV": 2.59, "levels": {"(0/−1)": {"r²SCAN's_level_as_percent_of_HSE06's_gap": 54, "G₀W₀'s_level_above_its_valence_band_eV": 1.15, "as_percent_of_its_gap": 44, "steps": [{"from_charge": -1, "to_charge": 0, "G₀W₀'s_level_with_the_atoms_held_eV": 0.78, "r²SCAN's_relaxation_energy_eV": 0.4, "change_in_a_larger_supercell_eV": -0.04}]}}}}, "HSE06": {"method": {"name": "HSE06 supercell at one k-point, with the atoms relaxed from where r²SCAN left them after a search in PBEsol, and corrected for its size, with r²SCAN's changes of energy in a larger supercell of 144 atoms, with the 4f electrons of Gd held in the core, as many as Gd³⁺ has", "program": "Our DFT code, after the semilocal runs in VASP 6.6.1, with our own scripts for the search, the relaxations and the size correction", "known_error": "As it's run here, 22 levels of single acceptors were 0.12 eV from measured ones on average, or 29% of their mean depth. It gave no value for 2 more, which may be the harder ones. The tests of the method as it's run here weren't blind: the calculation, and our rules for which values count, were refined after results on those cases had been seen, though nothing was fitted to them. Any level at which the 4f shell of Gd gains or loses an electron is missing, and so is any charge that needs one."}, "values": {"host_band_gap_eV": 2.23, "stable_charges": [1, 0, -1], "transition_levels": [{"charges": "+1/0", "above_valence_band_eV": 0.42, "below_conduction_band_eV": 1.8}, {"charges": "0/-1", "above_valence_band_eV": 1.0, "below_conduction_band_eV": 1.22}]}}, "DD-RSH-CAM": {"method": {"name": "DD-RSH-CAM supercell at one k-point, with the atoms relaxed from where r²SCAN left them after a search in PBEsol, and corrected for its size, with r²SCAN's changes of energy in a larger supercell of 144 atoms, with the 4f electrons of Gd held in the core, as many as Gd³⁺ has", "program": "Our DFT code, after the semilocal runs in VASP 6.6.1, with our own scripts for the search, the relaxations and the size correction", "known_error": "As it's run here, 20 levels of single acceptors were 0.53 eV from measured ones on average, or 122% of their mean depth, and mostly too deep. We count that as a miss. It gave no value for 4 more, which may be the harder ones. The tests of the method as it's run here weren't blind: the calculation, and our rules for which values count, were refined after results on those cases had been seen, though nothing was fitted to them. Any level at which the 4f shell of Gd gains or loses an electron is missing, and so is any charge that needs one."}, "values": {"host_band_gap_eV": 2.44, "stable_charges": [2, 1, 0, -1], "transition_levels": [{"charges": "+2/+1", "above_valence_band_eV": 0.07, "below_conduction_band_eV": 2.37}, {"charges": "+1/0", "above_valence_band_eV": 0.61, "below_conduction_band_eV": 1.83}, {"charges": "0/-1", "above_valence_band_eV": 1.19, "below_conduction_band_eV": 1.25}], "capture_of_a_carrier": {"charge_before": 0, "captures": "electron", "zero_phonon_line_eV": 1.25, "relaxation_energy_eV": 0.52, "mean_phonon_energy_meV": 69, "huang_rhys_factor": 7.5, "classical_barrier_to_nonradiative_capture_eV": 0.26, "emission_peak_if_radiative_eV": 0.73, "emission_width_at_300_K_eV": 0.48}}}}, "formation_energy_from_the_elements_in_mid_gap": {"about": "The guest comes from its element at 0 K, and any atom that it replaces returns to its own, so no compound limits their chemical potentials. The Fermi level is in the middle of HSE06's gap, and each method has its own lowest charge there. The elements have r²SCAN's structures and magnetic orders in each method, but for weak moments and moves worth under 0.05 eV, and any change that r²SCAN found in a larger supercell is added in each. Unless it's noted otherwise, the r²SCAN and rev-vdW-DF2 values are VASP's, shifted by our DFT code's difference from it on single points in r²SCAN. The HSE06 value comes from the same code and supercells as its levels, with no dispersion forces. The rev-vdW-DF2 value comes from single points in VASP on r²SCAN's structures and spins, at each charge within 0.5 eV of the lowest in r²SCAN. HSE06's and rev-vdW-DF2's formation energies haven't been checked against measurements. The charge in mid-gap is 0 in r²SCAN, −1 in HSE06, −1 in rev-vdW-DF2. The 4f electrons of Gd are held in the core, in the metal too, which may move all these values alike by some tenths of an eV.", "r²SCAN": {"program": "VASP, shifted towards our DFT code", "charge": 0, "energy_eV": 4.8}, "HSE06": {"program": "our DFT code", "charge": -1, "energy_eV": 4.97, "by_charge_with_fermi_level_at_valence_band_top_eV": {"+1": 4.66, "0": 5.08, "−1": 6.09}}, "rev-vdW-DF2": {"program": "VASP, shifted towards our DFT code", "charge": -1, "energy_eV": 4.93}, "agreement": {"on_the_sign": "they agree", "spread_eV": 0.17, "spread_as_percent_of_the_mean_size": 3}}, "explaining_quantities": {"about": "These are for the first supercell, and the charges that came out stable, except those whose energy is only an estimate. Each functional relaxes from the last one's structure, and stops once it's predicted to gain under 8 meV more (16 in r²SCAN, after its first step), so distances may be a few hundredths of an Å off its own minimum, or still the last one's. One k-point can split bonds that should be equal, by as much as 6% for a soft centre in a narrow gap, and so a splitting of that size doesn't show a real distortion. A guest's move off its site may be false too. Orbitals are Kohn–Sham ones at the supercell's one k-point, which misses the band edges, and count from that functional's own valence-band top with no correction for the cell's charge, so they aren't transition levels. The nearest atoms needn't all be bonded.", "host_band_edges_on_r²SCAN's_structure_with_the_mean_potentials_aligned": {"r²SCAN": {"valence_band_top_eV": 0.0, "conduction_band_bottom_eV": 1.72}, "HSE06": {"valence_band_top_eV": -0.49, "conduction_band_bottom_eV": 1.74}}, "host_static_permittivity_in_r²SCAN_principal_values": [9.9, 9.9, 9.9], "r²SCAN": {"moments_and_shares": "within VASP's atomic spheres", "nearest_atoms_of_the_replaced_atom_Å": {"C": [1.89, 1.89, 1.89, 1.89]}, "by_charge": {"+2": {"is_settled": false, "nearest_atoms_Å": {"C": [2.25, 2.25, 2.26, 2.26]}, "guest_off_its_site_Å": 0.2, "largest_move_of_a_host_atom_Å": 0.45, "the_cell's_moment_μB": 1, "moment_on_the_guest_μB": 0.19, "highest_filled_orbital": {"eV": -0.26, "percent_on_the_guest": 5}, "lowest_empty_orbital": {"eV": 0.4, "percent_on_the_guest": 32}}, "+1": {"is_settled": false, "nearest_atoms_Å": {"C": [2.22, 2.23, 2.24, 2.24]}, "guest_off_its_site_Å": 0.19, "largest_move_of_a_host_atom_Å": 0.46, "the_cell's_moment_μB": 2, "moment_on_the_guest_μB": 0.41, "highest_filled_orbital": {"eV": -0.11, "percent_on_the_guest": 19}, "lowest_empty_orbital": {"eV": 0.47, "percent_on_the_guest": 34}}, "0": {"nearest_atoms_Å": {"C": [2.22, 2.22, 2.23, 2.25]}, "guest_off_its_site_Å": 0.18, "largest_move_of_a_host_atom_Å": 0.54, "the_cell's_moment_μB": 1, "moment_on_the_guest_μB": 0.21, "highest_filled_orbital": {"eV": 0.08, "percent_on_the_guest": 30}, "lowest_empty_orbital": {"eV": 0.99, "percent_on_the_guest": 36}}, "-1": {"nearest_atoms_Å": {"C": [2.22, 2.22, 2.23, 2.23]}, "guest_off_its_site_Å": 0.02, "largest_move_of_a_host_atom_Å": 0.35, "the_cell's_moment_μB": 0, "highest_filled_orbital": {"eV": 0.35, "percent_on_the_guest": 32}, "lowest_empty_orbital": {"eV": 2.54, "percent_on_the_guest": 12}}}}, "HSE06": {"moments_and_shares": "Hirshfeld's and Voronoi's, in our DFT code", "nearest_atoms_of_the_replaced_atom_Å": {"C": [1.89, 1.89, 1.89, 1.89]}, "by_charge": {"+1": {"nearest_atoms_Å": {"C": [2.23, 2.23, 2.26, 2.27]}, "guest_off_its_site_Å": 0.18, "largest_move_of_a_host_atom_Å": 0.49, "the_cell's_moment_μB": 2, "moment_on_the_guest_μB": 0.27, "highest_filled_orbital": {"eV": -0.12, "percent_on_the_guest": 6}, "lowest_empty_orbital": {"eV": 1.07, "percent_on_the_guest": 12}}, "0": {"nearest_atoms_Å": {"C": [2.22, 2.22, 2.22, 2.27]}, "guest_off_its_site_Å": 0.18, "largest_move_of_a_host_atom_Å": 0.56, "the_cell's_moment_μB": 1, "moment_on_the_guest_μB": 0.13, "highest_filled_orbital": {"eV": 0.06, "percent_on_the_guest": 9}, "lowest_empty_orbital": {"eV": 1.6, "percent_on_the_guest": 11}}, "-1": {"nearest_atoms_Å": {"C": [2.22, 2.22, 2.23, 2.23]}, "guest_off_its_site_Å": 0.01, "largest_move_of_a_host_atom_Å": 0.35, "the_cell's_moment_μB": 0, "highest_filled_orbital": {"eV": 0.33, "percent_on_the_guest": 10}, "lowest_empty_orbital": {"eV": 3.06, "percent_on_the_guest": 2}}}}, "DD-RSH-CAM": {"moments_and_shares": "Hirshfeld's and Voronoi's, in our DFT code", "nearest_atoms_of_the_replaced_atom_Å": {"C": [1.89, 1.89, 1.89, 1.89]}, "by_charge": {"+2": {"nearest_atoms_Å": {"C": [2.26, 2.27, 2.27, 2.28]}, "guest_off_its_site_Å": 0.22, "largest_move_of_a_host_atom_Å": 0.47, "the_cell's_moment_μB": 1, "moment_on_the_guest_μB": 0.13, "highest_filled_orbital": {"eV": -0.28, "percent_on_the_guest": 1}, "lowest_empty_orbital": {"eV": 1.31, "percent_on_the_guest": 12}}, "+1": {"nearest_atoms_Å": {"C": [2.23, 2.23, 2.27, 2.27]}, "guest_off_its_site_Å": 0.18, "largest_move_of_a_host_atom_Å": 0.49, "the_cell's_moment_μB": 2, "moment_on_the_guest_μB": 0.27, "highest_filled_orbital": {"eV": -0.12, "percent_on_the_guest": 6}, "lowest_empty_orbital": {"eV": 1.41, "percent_on_the_guest": 12}}, "0": {"nearest_atoms_Å": {"C": [2.23, 2.23, 2.23, 2.25]}, "guest_off_its_site_Å": 0.19, "largest_move_of_a_host_atom_Å": 0.55, "the_cell's_moment_μB": 1, "moment_on_the_guest_μB": 0.13, "highest_filled_orbital": {"eV": 0.07, "percent_on_the_guest": 9}, "lowest_empty_orbital": {"eV": 1.9, "percent_on_the_guest": 12}}, "-1": {"nearest_atoms_Å": {"C": [2.23, 2.23, 2.24, 2.24]}, "guest_off_its_site_Å": 0.01, "largest_move_of_a_host_atom_Å": 0.36, "the_cell's_moment_μB": 0, "highest_filled_orbital": {"eV": 0.34, "percent_on_the_guest": 10}, "lowest_empty_orbital": {"eV": 3.3, "percent_on_the_guest": 2}}}}}, "structure": {"host": {"relaxed_in": "r²SCAN", "relaxed_by": "our DFT code", "cell": {"a": 4.357}, "sites": [["Si", "4a", 0, 0, 0], ["C", "4c", 0.25, 0.25, 0.25]], "starting_structure": "a measured one from the Crystallography Open Database"}, "defect_in_r²SCAN": {"supercell_vectors_Å": [[0.0, -4.357, 8.713], [8.713, 0.0, 4.357], [-4.357, 8.713, 0.0]], "the_16_nearest_atoms_from_the_guest_by_charge_Å": {"+2, not settled": [["C", 1.31, -1.31, -1.27], ["C", -1.21, 1.22, -1.45], ["C", 1.47, 1.19, 1.23], ["C", -1.19, -1.46, 1.25], ["Si", -2.13, 2.14, -0.08], ["Si", -2.12, -0.11, 2.16], ["Si", 0.12, 2.14, 2.15], ["Si", -2.12, -0.14, -2.35], ["Si", -2.11, -2.37, -0.11], ["Si", 0.15, 2.13, -2.36], ["Si", 2.37, 2.11, -0.13], ["Si", 0.15, -2.37, 2.15], ["Si", 2.39, -0.15, 2.14], ["Si", 0.14, -2.31, -2.28], ["Si", 2.32, -0.14, -2.29], ["Si", 2.32, -2.32, -0.11]], "+1, not settled": [["C", 1.42, 1.2, 1.22], ["C", 1.4, -1.23, -1.21], ["C", -1.15, -1.36, 1.35], ["C", -1.17, 1.35, -1.36], ["Si", -2.06, 0.0, 2.26], ["Si", -2.06, 2.25, 0.01], ["Si", -2.07, -0.02, -2.26], ["Si", -2.06, -2.27, -0.01], ["Si", 0.22, 2.2, 2.2], ["Si", 0.21, -2.22, -2.2], ["Si", 0.21, 2.24, -2.26], ["Si", 0.21, -2.26, 2.25], ["Si", 2.39, 2.18, 0.01], ["Si", 2.38, -0.04, -2.2], ["Si", 2.4, 0.0, 2.2], ["Si", 2.39, -2.21, -0.02]], "0": [["C", 1.36, 1.12, 1.35], ["C", -1.13, -1.37, 1.34], ["C", 1.34, -1.37, -1.14], ["C", -1.3, 1.28, -1.32], ["Si", -2.16, 2.15, 0.09], ["Si", 0.11, 2.14, -2.18], ["Si", -2.17, -0.12, -2.17], ["Si", 0.14, 2.1, 2.31], ["Si", -2.1, -0.14, 2.3], ["Si", 2.32, 2.09, 0.12], ["Si", 2.3, -0.15, -2.12], ["Si", -2.11, -2.33, 0.13], ["Si", 0.12, -2.33, -2.11], ["Si", 2.32, -0.1, 2.3], ["Si", 0.09, -2.32, 2.3], ["Si", 2.3, -2.33, 0.08]], "-1": [["C", -1.29, 1.28, -1.29], ["C", -1.27, -1.3, 1.29], ["C", 1.3, 1.27, 1.29], ["C", 1.29, -1.3, -1.27], ["Si", -2.2, -0.04, 2.22], ["Si", -2.21, 2.22, -0.03], ["Si", 0.05, 2.21, 2.22], ["Si", -0.03, 2.2, -2.22], ["Si", 2.23, 2.2, 0.03], ["Si", 2.21, -0.06, -2.22], ["Si", -2.22, 0.02, -2.21], ["Si", 0.04, -2.23, -2.21], ["Si", -2.21, -2.22, 0.05], ["Si", 2.23, 0.02, 2.22], ["Si", -0.02, -2.23, 2.23], ["Si", 2.22, -2.24, -0.03]]}}}, "notes": {"on all the methods": ["Charges from +3 to −1 were calculated, in a supercell of 72 atoms whose images lie 9.7 Å apart. There, at one mean-value k-point, away from Γ, VASP relaxed 49 defect structures with PBEsol, and then, with r²SCAN, the best at each charge that the defect held. A relaxation stops, often at its first step in the second functional, once it is predicted to gain under 4 meV more in the first or 8 meV in the second (16 after its first step), and that gain is counted. One that runs out of steps may have up to 50 meV left. The size correction (after Kumagai and Oba) uses a static permittivity of 9.9. Of the structures in PBEsol, 32 began from random distortions, at charges of +2, +1, 0 and −1. Where PBEsol left other forms near the best there, the lowest few were relaxed in r²SCAN too. That stage found no clearly lower state that is counted. Afterwards the best structure was relaxed again in r²SCAN with another net moment: 2 μB at +1. Such starting structures were picked by the spins that a hybrid or a second code had found in a first pass, by close d orbitals, or by the next charge's new spin. That gave a lower state, in the first supercell by 0.21 eV at +1 (from 0 to 2 μB).", "Only the nearest neighbours are listed, so longer bonds may be left out.", "Every value leaves out spin–orbit coupling, which in r²SCAN hardly changes the host's gap.", "The host was relaxed with its symmetry kept. On a coarser k-mesh that both codes took, VASP's gap with the supercell's PAW files differs from our DFT code's in HSE06 by +0.004 eV (+0.2%), and in DD-RSH-CAM by +0.025 eV (+1.0%).", "DD-RSH-CAM's share of exact exchange comes from the electronic permittivity in r²SCAN, and wasn't made self-consistent. Fitted to the screening in the random-phase approximation on r²SCAN's bands, its inverse range is 1.45 Å⁻¹.", "The search can still miss a lower structure. In 91 settled defects of a random sample, twelve further random starting structures at each charge that they held lowered the least energy at some Fermi level by over 0.1 eV in 11, in r²SCAN's first supercell. The median of those falls was 0.4 eV (17% of the gap), and the largest 1.9 eV. Counting unstable charges too, 27 of 424 states fell by over 0.1 eV. This record's values include no such further random structures.", "To scale any error here, 0.1 eV is 4.5% of this crystal's gap in HSE06. The tests and other runs of ours that the methods' notes cite mostly used earlier builds of the programs."], "on r²SCAN": ["Aligned by the mean electrostatic potential, HSE06's valence-band top lies 0.49 eV below r²SCAN's, and its conduction-band bottom 0.01 eV above r²SCAN's, whose gap is 1.72 eV with the supercell's settings. Unless it is said below, a deep level stays put while those edges move, so its depth changes by that edge's shift.", "With r²SCAN, VASP also relaxed the states that are stable or nearly so in a larger supercell, of 144 atoms whose images lie 12.7 Å apart, and corrected them likewise. That changed their energies by −0.03 eV at +2, 0.00 eV at +1, +0.05 eV at 0, +0.07 eV at 0 with the hole trapped and +0.01 eV at −1. The results include those changes, while the structures and the relaxation that follows a capture are the first cell's. Any other charge takes the change of the nearest one that was repeated without a trapped carrier. Counting from the valence-band top, the first cell alone gave (+2/+1) at 0.07 eV; (+1/0) at 0.58 eV; (0/−1) at 1.24 eV. Not all of that is settled.", "It isn't clear whether one of its orbitals shifts with a band edge from r²SCAN to HSE06, which leaves its donor level (between 1.60 and 2.09 eV below the conduction-band bottom) unsettled.", "At a charge of −1, it has 4 C at 2.23 Å, where Si had 4 C at 1.89 Å. At a charge of 0, with one unpaired electron and 71% of the atoms' spin on one C and one Gd, it has 4 C at 2.22 to 2.25 Å, where Si had 4 C at 1.89 Å. At a charge of +1, with two unpaired electrons and 71% of the atoms' spin on one Gd and two C, it has 4 C at 2.23 Å, where Si had 4 C at 1.89 Å. At a charge of +2, with one unpaired electron and 67% of the atoms' spin on three C and one Gd, it has 4 C at 2.25 Å, where Si had 4 C at 1.89 Å.", "At a charge of −1 the defect can capture a hole from the valence-band top, which frees 1.21 eV. The atoms then move, by 2.1 amu^½ Å in mass-weighted distance, and give 0.40 eV to phonons, so the emission peaks at 0.80 eV. Of that relaxation, 0.10 eV is the correction for the cell's size, mostly for the ions' polarisation beyond it. The motion and its forces are only those within the cell. The two states' parabolas cross 0.40 eV up, which is the classical barrier to capture without light. Any error in HSE06's gap passes into these energies. With the atoms held, the captured hole's level lies near its band as the supercell's own run has that, which needn't be at the edge from which these energies count. So it may be mixed with that band's states, which would weaken the forces, and the phonons' energy, the Huang–Rhys factor and any emission's width aren't settled. This isn't the light of a transition within Gd's own d or f shells, which wasn't calculated. In our tests of an earlier version of this method in GaN, emission peaks were 0.15 to 0.9 eV too low, or 4 to 26% of its gap.", "The spin isn't settled, since in the first supercell, with three unpaired electrons the charge of +2 lies only about 0.02 eV higher than with one. The 4f electrons of Gd are held in the core, so any band edge, level or trapping that they would bring is left out.", "These numbers aren't settled, and are only for information. With the Fermi level at the valence-band top, the formation energy came out at 4.67 eV at a charge of +2 and 4.78 eV at +1. Counted from the valence-band top, the runs put the level (+2/+1) at 0.11 eV and the level (+1/0) at 0.62 eV.", "The supercell's shape and volume were held, and the strain around this Gd reaches its images, so the formation energies may be too high or too low.", "The chemical potentials rest on energies at 0 K in r²SCAN, by our DFT code, of the elements, the host and any competing phases, each relaxed within its symmetry and searched for lower magnetic states in small cells. Those phases were picked from lists of known and predicted crystals by earlier calculations and learned potentials' estimates, so one may have been missed. Unmeasured cells that seem to be only the host with a little of the guest weren't counted.", "In our DFT code's runs too the 4f electrons of Gd were held in the core, which can put a potential that is counted from the metal some tenths of an eV off."], "on HSE06": ["Our DFT code then relaxed the perfect cell and six of the defect's structures in HSE06, on the same lattice. The perfect cell's atoms hardly moved. The valence-band top is the perfect cell's highest level, moved by HSE06's step from its k-point to the true top, and the gap of 2.2 eV is HSE06's by our DFT code.", "At each structure's end our DFT code searched for a lower electronic state, with the net spin free. The atoms were held in that search, so it can miss a state that is lower only once they have moved. For the states that count it found none more than 0.03 eV lower.", "With r²SCAN, VASP also relaxed the states that are stable or nearly so in a larger supercell, of 144 atoms whose images lie 12.7 Å apart, and corrected them likewise. That changed their energies by −0.03 eV at +2, 0.00 eV at +1, +0.05 eV at 0 and +0.01 eV at −1. HSE06 wasn't run in that cell, and its energies at those charges are given the same changes. Any other charge takes the change of the nearest one that was repeated without a trapped carrier. Where its own hole is spread and not trapped, that state takes the change of the one without it.", "Counting from the valence-band top, the study from r²SCAN's energies, in the same gap, has (+2/+1) at 0.11 eV; (+1/0) at 0.62 eV; (0/−1) at 1.21 eV. Not all of that study's levels are settled.", "At a charge of −1, it has 4 C at 2.22 Å, where Si had 4 C at 1.89 Å. At a charge of 0, with one unpaired electron and 48% of the atoms' spin on one C, it has 4 C at 2.22 to 2.27 Å, where Si had 4 C at 1.89 Å. At a charge of +1, with two unpaired electrons and 60% of the atoms' spin on two C and one Gd, it has 4 C at 2.23 to 2.27 Å, where Si had 4 C at 1.89 Å.", "The defect's own relaxation in HSE06 gained 0.01 eV at +2, 0.02 eV at +1, 0.01 eV at 0 and 0.00 eV at −1.", "The atoms then move, by 2.2 amu^½ Å in mass-weighted distance, and give 0.58 eV to phonons, so the emission peaks at 0.65 eV. Of that relaxation, 0.11 eV is the correction for the cell's size, mostly for the ions' polarisation beyond it. The motion and its forces are only those within the cell. By the forces that set off that motion, the phonons' mean energy is 74 meV, and so the Huang–Rhys factor is 7.8. That makes the band 0.49 eV wide at half its height in the cold, and 0.52 eV at 300 K. The two states' parabolas cross 0.18 eV up, which is the classical barrier to capture without light. Any error in HSE06's gap passes into these energies. Stiff modes rule the phonons' mean energy, so the Huang–Rhys factor is a lower bound. This isn't the light of a transition within Gd's own d or f shells, which wasn't calculated. This hybrid's light, as it's calculated here, wasn't checked against measurement.", "The 4f electrons of Gd are held in the core, so any band edge, level or trapping that they would bring is left out.", "The search can miss holes that are trapped on separate anions, and the hybrid was given a further start for them only where its notes say so, on one choice of atoms. So a state with several holes may lie lower than any here, by some tenths of an eV or more, which would move or add levels on the valence band's side."], "on DD-RSH-CAM": ["Our DFT code then relaxed the perfect cell and six of the defect's structures in DD-RSH-CAM, on the same lattice. The perfect cell's atoms hardly moved. The valence-band top is the perfect cell's highest level, moved by DD-RSH-CAM's step from its k-point to the true top, and the gap of 2.4 eV is DD-RSH-CAM's by our DFT code. DD-RSH-CAM's share of exact exchange falls from 100% at short range to 15% at long range, which is the inverse of the crystal's electronic permittivity, and is half way between at 0.3 Å.", "At each structure's end our DFT code searched for a lower electronic state, with the net spin free. The atoms were held in that search, so it can miss a state that is lower only once they have moved. For the states that count it found none more than 0.03 eV lower.", "With r²SCAN, VASP also relaxed the states that are stable or nearly so in a larger supercell, of 144 atoms whose images lie 12.7 Å apart, and corrected them likewise. That changed their energies by −0.03 eV at +2, 0.00 eV at +1, +0.05 eV at 0 and +0.01 eV at −1. DD-RSH-CAM wasn't run in that cell, and its energies at those charges are given the same changes. Any other charge takes the change of the nearest one that was repeated without a trapped carrier. Where its own hole is spread and not trapped, that state takes the change of the one without it.", "As the Fermi level rises through the gap, the defect's charge goes from +2 to +1, then 0, then −1. (+2/+1) lies 0.07 eV above the valence-band top and 2.37 eV below the conduction-band bottom. (+1/0) lies 0.61 eV above the valence-band top and 1.83 eV below the conduction-band bottom. (0/−1) lies 1.19 eV above the valence-band top and 1.25 eV below the conduction-band bottom.", "Counting from the valence-band top, the study from r²SCAN's energies, in HSE06's gap of 2.2 eV, has (+2/+1) at 0.11 eV; (+1/0) at 0.62 eV; (0/−1) at 1.21 eV. That puts (+2/+1) 2.12 eV, (+1/0) 1.60 eV and (0/−1) 1.02 eV below HSE06's conduction-band bottom. Not all of that study's levels are settled.", "At a charge of −1, it has 4 C at 2.23 Å, where Si had 4 C at 1.89 Å. At a charge of 0, with one unpaired electron and 48% of the atoms' spin on one C, it has 4 C at 2.24 Å, where Si had 4 C at 1.89 Å. At a charge of +1, with two unpaired electrons and 61% of the atoms' spin on two C and one Gd, it has 4 C at 2.23 to 2.27 Å, where Si had 4 C at 1.89 Å. At a charge of +2, with one unpaired electron and 56% of the atoms' spin on three C, it has 4 C at 2.27 Å, where Si had 4 C at 1.89 Å.", "The defect's own relaxation in DD-RSH-CAM gained 0.01 eV at +2, 0.02 eV at +1, 0.01 eV at 0 and 0.00 eV at −1.", "At a charge of 0 the defect can capture an electron from the conduction-band bottom, which frees 1.25 eV. The atoms then move, by 2.3 amu^½ Å in mass-weighted distance, and give 0.52 eV to phonons, so the emission peaks at 0.73 eV. Of that relaxation, 0.10 eV is the correction for the cell's size, mostly for the ions' polarisation beyond it. The motion and its forces are only those within the cell. By the forces that set off that motion, the phonons' mean energy is 69 meV, and so the Huang–Rhys factor is 7.5. That makes the band 0.45 eV wide at half its height in the cold, and 0.48 eV at 300 K. The two states' parabolas cross 0.26 eV up, which is the classical barrier to capture without light. Any error in DD-RSH-CAM's gap passes into these energies. Stiff modes rule the phonons' mean energy, so the Huang–Rhys factor is a lower bound. This isn't the light of a transition within Gd's own d or f shells, which wasn't calculated. This hybrid's light, as it's calculated here, wasn't checked against measurement.", "The 4f electrons of Gd are held in the core, so any band edge, level or trapping that they would bring is left out. That near the valence-band top, and at so high a charge, (+2/+1) may not lie in the gap at all, given the error of the correction for the cell's size.", "The search can miss holes that are trapped on separate anions, and the hybrid was given a further start for them only where its notes say so, on one choice of atoms. So a state with several holes may lie lower than any here, by some tenths of an eV or more, which would move or add levels on the valence band's side."]}, "run_times": ["HSE06 single point, with a search for lower states, in our DFT code, 2 runs (72 atoms): 8 to 15 s each on one H200.", "HSE06 relaxation, with a search for lower states, in our DFT code, 6 runs (72 atoms): 9 to 21 s each on one H200.", "HSE06 band edges of the host in our DFT code (2 atoms): 7 s on 16 vCPUs (Intel Xeon).", "HSE06 relaxation, with a search for lower states, in our DFT code (72 atoms): 502 s on 8 vCPUs (AMD EPYC).", "DD-RSH-CAM single point, with a search for lower states, in our DFT code, 2 runs (72 atoms): 20 to 21 s each on one H200.", "DD-RSH-CAM relaxation, with a search for lower states, in our DFT code, 6 runs (72 atoms): 10 to 42 s each on one H200.", "DD-RSH-CAM band edges of the host in our DFT code (2 atoms): 14 s on 16 vCPUs (Intel Xeon).", "DD-RSH-CAM relaxation, with a search for lower states, in our DFT code (72 atoms): 671 s on 8 vCPUs (AMD EPYC).", "HSE06 single point of a reference in our DFT code, 2 runs (2 atoms): 9 to 19 s each on 8 vCPUs (AMD EPYC).", "r²SCAN single point, with a search for lower states, in our DFT code, 5 runs (72 atoms): 25 to 125 s each on 8 vCPUs (AMD EPYC, Intel Xeon).", "r²SCAN single point of a reference in our DFT code, 2 runs (2 atoms): 3 to 4 s each on 8 vCPUs (AMD EPYC).", "G₀W₀ of the host in our DFT code (2 atoms): 9 s on 16 vCPUs (Intel Xeon).", "G₀W₀ of a doped supercell in our DFT code (72 atoms): 21 s on 16 vCPUs (AMD EPYC)."]}